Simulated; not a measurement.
{"formula": "Cs2CuCl4", "space_group": "Pnma", "property": "the elastic constants, and the bulk, shear and Young's moduli", "method": {"name": "small strains, starting from the crystal as relaxed in revPBE+D3", "program": "our DFT code", "run_in": "revPBE+D3", "as_run": ["Our DFT code strained the relaxed crystal, in revPBE+D3."], "in_general": "The cell is strained slightly along each independent direction, its atoms are relaxed, and the elastic constants are read from the stresses, in the ground state's own method and magnetic order. The moduli are Hill's means for a dense polycrystal at 0 K. They say how a perfect crystal gives at first, and nothing of when it yields or breaks. Our DFT code, VASP or ABINIT gives the forces and stresses, and our own scripts fit the constants to them. Outside our DFT code they also relax the atoms, and they correct VASP's stress for its cutoff."}, "notes": ["Our DFT code strained the relaxed crystal, in revPBE+D3."], "caution": "Some of these results are doubtful; see the notes after them.", "structure": {"cell": {"a": 9.944, "b": 7.693, "c": 12.45}, "sites": [["Cs", "4c", 0.0117, 0.25, 0.1708], ["Cs", "4c", 0.1359, 0.25, 0.6026], ["Cu", "4c", 0.231, 0.25, 0.9161], ["Cl", "4c", 0.0069, 0.25, 0.8764], ["Cl", "4c", 0.3484, 0.25, 0.0731], ["Cl", "8d", 0.2124, 0.0161, 0.3578]], "relaxed_in": "revPBE+D3", "starting_structure": "a measured one from the Crystallography Open Database"}, "values": {"bulk_modulus_in_GPa": 11, "shear_modulus_in_GPa": 4, "Young's_modulus_in_GPa": 11}, "notes_on_the_results": {"notes": ["Elastic constants in GPa (atoms relaxed under strains of about 1%, x along a and y in the plane of a and b, averaged over magnetic domains): C₁₁ = 19.1, C₁₂ = 5.1, C₁₃ = 8.8, C₂₂ = 21.5, C₂₃ = 6.6, C₃₃ = 20.0, C₄₄ = 1.4, C₅₅ = 5.0, C₆₆ = 3.4.", "A polycrystal, by Hill's mean: bulk modulus 11.3 GPa, shear modulus 4.0 GPa, Young's modulus 10.7 GPa, Poisson's ratio 0.34. The crystal is so anisotropic that the mean is only a rough guide, since Reuss's and Voigt's bounds put the shear modulus between 3.3 and 4.6 GPa."]}, "run_times": {"this_calculation": ["Our DFT code, revPBE+D3 relaxation in a fixed cell for the elastic constants, 9 runs (56 atoms, 36 k-points, spin-polarised): from 94 s (4 steps) to 8.3 min (5 steps) on 16 vCPUs, summing to 34 min.", "Our DFT code, revPBE+D3 single point for the elastic constants (56 atoms, 36 k-points, spin-polarised): 43 s on 16 vCPUs (AMD EPYC).", "Together these used 9.4 vCPU-hours."]}}